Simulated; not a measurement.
{"formula": "Sc2FePdC", "space_group": "P4/mmm", "property": "relaxed structure and formation energy", "method": {"name": "r²SCAN", "program": "dft", "known_error": "On magnetic metals in our tests, it missed measured formation enthalpies by 0.08 eV per atom and volumes by 2% on average. Its competing phases and elements may have used any of our builds. Put on one zero, their energies agreed within 0.13 meV per atom in nine of ten, but about one magnetic run in fifty ended in another state."}, "notes": ["A learned potential took the relaxation's first steps, and DFT finished it. No distortion of lower symmetry was looked for, except any that an order of spins or orbitals brings, so the crystal may be unstable against one.", "The hull is built from a list of measured and predicted phases of these elements, in the same method. Most of those were relaxed by a learned potential and then loosely by DFT, which in a few left the potential's cell as it was.", "In our tests the cohesive energies of 22 transition metals missed by 0.4 eV per atom on average, and a compound carries its elements' errors in proportion.", "The states at the Fermi level are averaged over about 0.1 eV.", "Our list of phases has no other structure of this formula, so none was compared.", "r²SCAN puts the magnetic metals Cr, Fe and Co too low in energy beside many of their compounds, so one that has been made can seem unstable, most of all where that element is among its competing phases. In our tests, the formation energies of CoSb, Co₂P, Zr₂Co, HfCo₂, FeGe, FeSi and Cr₃Si lay about 0.1 to 0.2 eV per atom above measured ones, but those of Pt's alloys with Cr or Fe (CrPt₃, FePt, FePt₃ and Fe₃Pt) lay about as far below.", "r²SCAN can give a metal moments that are too large, or that the real one lacks, and can choose the wrong order."], "structure": {"cell": {"a": 4.561, "c": 3.651}, "sites": [["Sc", "2e", 0, 0.5, 0.5], ["Fe", "1a", 0, 0, 0], ["Pd", "1c", 0.5, 0.5, 0], ["C", "1b", 0, 0, 0.5]], "relaxed_in": "r²SCAN", "before_relaxation": {"source": "a calculated one from the Alexandria database", "space_group": "P4/mmm", "cell": {"a": 4.569, "c": 3.604}, "sites": [["Sc", "2e", 0, 0.5, 0.5], ["Fe", "1a", 0, 0, 0], ["Pd", "1c", 0.5, 0.5, 0], ["C", "1b", 0, 0, 0.5]]}}, "values": {"formation_energy_eV_per_atom": -0.556, "energy_above_hull_meV_per_atom": 50, "cohesive_energy_eV_per_atom": 5.44, "band_gap_eV": 0.0, "states_at_fermi_level_per_eV_per_atom": 0.67, "unenhanced_sommerfeld_coefficient_mJ_per_K2_per_mol_of_atoms": 1.57, "density_g_per_cm3": 5.78, "volume_Å3_per_atom": 15.19, "magnetic_order": "antiferromagnetic", "kind_of_order_is_decided_in_this_method": true, "net_moment_μB_per_formula_unit": 0.0, "dimensions_of_bonding": 3, "is_polar": false, "nearest_neighbours_Å": {"Fe–C": 1.83, "Sc–C": 2.28, "Sc–Pd": 2.92}, "neighbours": {"Sc": "2 C at 2.28 Å (180° apart), 4 Fe at 2.92 Å, 4 Pd at 2.92 Å and 6 Sc (4 at 3.22 and 2 at 3.65 Å)", "Fe": "2 C at 1.83 Å (180° apart), 8 Sc at 2.92 Å and 4 Pd at 3.22 Å", "Pd": "8 Sc at 2.92 Å and 4 Fe at 3.22 Å", "C": "2 Fe at 1.83 Å (180° apart) and 4 Sc at 2.28 Å [CFe₂Sc₄ octahedron]"}, "shortest_distances_of_other_pairs_Å": {"Fe–Fe": 3.65, "Pd–Pd": 3.65}, "lowest_mixture_of_other_formulas": [{"formula": "Sc4C3", "space_group": "I-43d", "share_of_atoms": 0.4, "formation_energy_eV_per_atom": -0.641, "structure_is_from": "the Materials Project"}, {"formula": "Sc3Pd4", "space_group": "R-3", "share_of_atoms": 0.35, "formation_energy_eV_per_atom": -0.918, "structure_is_by_analogy": true}, {"formula": "Fe", "share_of_atoms": 0.193}, {"formula": "Sc3FeC4", "space_group": "Immm", "share_of_atoms": 0.057, "formation_energy_eV_per_atom": -0.499, "structure_is_from": "the Materials Project"}], "energy_above_that_mixture_meV_per_atom": 50}, "notes_on_the_results": {"notes": ["The formation energy is relative to hcp Sc (ferromagnetic in r²SCAN, unlike the real metal; the moments lower that metal by about 40 meV per Sc atom), ferromagnetic bcc Fe, fcc Pd (ferromagnetic in r²SCAN, unlike the real metal; the moments lower that metal by about 10 meV per Pd atom) and graphite."]}, "run_times": {"relaxation_and_ground_state": ["The learned potential PET-OMat, first guess at the structure, which DFT may not use (5 atoms): 8 s on 4 vCPUs (AMD EPYC).", "r²SCAN single point, 26 runs: from 6 s (5 atoms, 588 k-points, light settings) to 27 s (10 atoms, 288 k-points, spin-polarised, light settings) on 4 vCPUs (AMD EPYC), summing to 6.8 min.", "r²SCAN single point, 9 runs (spin-polarised): from 11 s (10 atoms, 768 k-points) to 43 s (20 atoms, 384 k-points) on 16 vCPUs (AMD EPYC), summing to 2.9 min.", "r²SCAN relaxation, 3 runs (5 atoms, spin-polarised): from 19 s (504 k-points, 5 steps) to 22 s (432 k-points, 7 steps) on 4 vCPUs (AMD EPYC), summing to 60 s.", "r²SCAN relaxation, 5 runs (spin-polarised): from 13 s (10 atoms, 256 k-points, 5 steps) to 63 s (20 atoms, 384 k-points, 4 steps) on 16 vCPUs (AMD EPYC), summing to 2.6 min.", "r²SCAN single point with band energies (10 atoms, 768 k-points, bands at 157 k-points, spin-polarised): 21 s on 16 vCPUs (AMD EPYC).", "Together these used 2.1 vCPU-hours."]}}